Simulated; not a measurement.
{"formula": "ZnF6", "space_group": "P-1", "property": "phonon spectrum", "method": {"name": "harmonic phonons by finite displacements in r²SCAN+rVV10", "program": "Our DFT code for the forces and phonopy 4.13 for the interpolation, with our own scripts for the force constants and sums", "known_error": "In our tests of r²SCAN, 11 of 136 crystals with a measured structure had an imaginary mode, and in 7 crystals whose lowest mode was at 20i to 73i cm⁻¹, VASP's lay within 9 cm⁻¹ of it."}, "notes": ["The force constants are from frozen waves at 12 distinct wavevectors, on a superlattice that is at least 10 Å across. 11 further waves were calculated apart, and the interpolation doesn't use them.", "The LO–TO splitting is from Born charges and ε∞ found by perturbation theory in our DFT code with r²SCAN.", "The optical frequencies at Γ are without the shift of the longitudinal modes.", "A negative frequency is an imaginary one.", "Wavevectors q are in the reciprocal axes of the conventional cell.", "The remaining notes are on the crystal's structure and ground state.", "The gap of a halide in r²SCAN+rVV10 is typically 25 to 35% too narrow, by our tests."], "caution": "Some of these results are doubtful; see the notes after them.", "values": {"has_imaginary_modes": null, "highest_frequency_cm-1": 882, "optical_frequencies_at_gamma_cm-1": [58, 72, 76, 111, 133, 160, 162, 180, 182, 192, 215, 217, 253, 380, 413, 457, 814, 815], "highest_longitudinal_frequency_at_gamma_cm-1": 878, "frequencies_at_zone_boundary_cm-1": {"q = (0, 0, 1/2)": [11, 33, 52, 65, 71, 94, 98, 126, 161, 164, 187, 189, 202, 208, 231, 252, 413, 428, 468, 810, 882], "q = (0, 1/2, 0)": [31, 38, 56, 64, 69, 80, 104, 124, 171, 173, 176, 191, 197, 201, 213, 250, 413, 427, 456, 812, 825], "q = (0, 1/2, 1/2)": [41, 53, 57, 61, 76, 105, 112, 121, 142, 154, 178, 189, 212, 215, 240, 252, 394, 413, 468, 816, 851], "q = (1/2, 1/2, 1/2)": [56, 72, 87, 96, 101, 109, 123, 136, 167, 170, 178, 184, 204, 215, 270, 282, 426, 436, 486, 794, 806], "q = (1/2, 0, 1/2)": [60, 65, 91, 104, 108, 113, 120, 134, 169, 169, 177, 178, 204, 217, 270, 286, 427, 437, 484, 791, 810], "q = (1/2, 0, 0)": [64, 87, 90, 96, 115, 117, 118, 128, 159, 176, 177, 180, 206, 212, 271, 285, 426, 442, 486, 796, 802], "q = (1/2, 1/2, 0)": [68, 83, 90, 92, 102, 113, 124, 134, 168, 169, 180, 182, 202, 213, 271, 285, 427, 439, 486, 792, 806]}, "dispersion_cm-1": {"(ζ, 0, 0)": {"ζ = 0": [0, 0, 0, 58, 72, 76, 117, 133, 160, 162, 180, 182, 196, 215, 217, 253, 383, 457, 483, 815, 830], "ζ = 1/8*": [-44, 24, 58, 68, 87, 107, 115, 133, 152, 168, 181, 185, 194, 212, 217, 275, 379, 455, 485, 805, 833], "ζ = 1/4*": [-37, 47, 79, 89, 99, 110, 125, 137, 164, 178, 182, 187, 200, 209, 215, 303, 385, 451, 487, 795, 826], "ζ = 3/8*": [54, 72, 87, 99, 109, 113, 118, 130, 165, 172, 182, 182, 206, 213, 251, 294, 413, 445, 486, 794, 811], "ζ = 1/2": [64, 87, 90, 96, 115, 117, 118, 128, 159, 176, 177, 180, 206, 212, 271, 285, 426, 442, 486, 796, 802]}, "(0, ζ, 0)": {"ζ = 0": [0, 0, 0, 58, 72, 76, 112, 133, 162, 171, 180, 183, 192, 215, 217, 253, 413, 427, 457, 815, 825], "ζ = 1/8*": [10, 12, 22, 59, 71, 77, 111, 132, 162, 172, 179, 185, 193, 213, 217, 252, 413, 427, 457, 814, 825], "ζ = 1/4*": [20, 24, 42, 60, 69, 79, 109, 128, 163, 174, 178, 188, 193, 209, 215, 251, 413, 427, 456, 813, 825], "ζ = 3/8*": [28, 33, 58, 58, 68, 80, 106, 125, 167, 175, 176, 190, 194, 204, 214, 251, 413, 427, 456, 813, 825], "ζ = 1/2": [31, 38, 56, 64, 69, 80, 104, 124, 171, 173, 176, 191, 197, 201, 213, 250, 413, 427, 456, 812, 825]}, "(0, 0, ζ)": {"ζ = 0": [0, 0, 0, 58, 73, 76, 131, 133, 161, 162, 180, 184, 214, 217, 221, 253, 413, 456, 457, 815, 877], "ζ = 1/8*": [-19, 9, 19, 59, 71, 82, 128, 134, 151, 168, 178, 188, 210, 217, 223, 254, 413, 446, 463, 814, 878], "ζ = 1/4*": [-17, 18, 36, 58, 70, 90, 119, 133, 145, 168, 181, 192, 205, 214, 227, 255, 413, 437, 467, 812, 880], "ζ = 3/8*": [7, 30, 49, 61, 69, 92, 106, 128, 152, 168, 184, 192, 202, 210, 230, 253, 413, 430, 468, 810, 881], "ζ = 1/2": [11, 33, 52, 65, 71, 94, 98, 126, 161, 164, 187, 189, 202, 208, 231, 252, 413, 428, 468, 810, 882]}}, "density_of_states": {"bin_width_cm-1": 50, "percent_of_modes": [4, 18, 16, 19, 12, 4, 2, 2, 7, 5, 0, 0, 0, 0, 0, 2, 7, 1], "percent_imaginary": 0.9}, "mean_frequency_cm-1": null, "zero_point_energy_meV_per_atom": null, "vibrational_entropy_J_per_K_mol_atoms": null, "isochoric_heat_capacity_J_per_K_mol_atoms": null}, "structure": {"cell": {"a": 2.973, "b": 5.263, "c": 5.684, "alpha": 98.42, "beta": 95.73, "gamma": 88.01}, "sites": [["Zn", "1a", 0, 0, 0], ["F", "2i", 0.0073, 0.6518, 0.2012], ["F", "2i", 0.2021, 0.7259, 0.4423], ["F", "2i", 0.4742, 0.839, 0.812]], "relaxed_in": "r²SCAN+rVV10", "starting_structure": "a calculated one from the Alexandria database"}, "ground_state": {"method": "r²SCAN+rVV10", "program": "our DFT code", "energy_above_hull_meV_per_atom": 125, "magnetic_order": "none"}, "notes_on_the_results": {"notes": ["It isn't settled whether any mode is imaginary. Although no mode is imaginary at the wavevectors that were calculated, the interpolation makes 0.9% of the modes between them imaginary, down to 58i cm⁻¹. Calculated directly at q = (0, 1/2, −1/4), where it gave 49i, the lowest mode is 37 cm⁻¹. At its other dips, calculated directly, the lowest mode is 38 cm⁻¹ at q = (1/5, −1/5, 0), 27 cm⁻¹ at q = (0, 1/4, −1/4), 31 cm⁻¹ at q = (0, 1/4, 1/4), 51 cm⁻¹ at q = (1/3, 0, −1/6), 33 cm⁻¹ at q = (1/6, 1/6, 0), 43 cm⁻¹ at q = (1/8, 3/8, 1/8), 10 cm⁻¹ at q = (0, 0, 1/5), 51 cm⁻¹ at q = (1/8, −3/8, 1/4), 24 cm⁻¹ at q = (1/8, 0, −3/8), 63 cm⁻¹ at q = (1/2, 1/8, −1/4) and 51 cm⁻¹ at q = (−1/8, 3/8, 3/8).", "The zone's boundary is listed only where a wave doubles the cell. The softest mode there has 51% of its kinetic energy on Zn and 49% on F, and moves the atoms mostly along b.", "The sums over the modes don't count as values, since they need every mode to be real, which is in doubt. With every imaginary mode, which is 0.9% of all, taken as a real one of the same size, the sums over the zone give a mean frequency of 252 cm⁻¹, a zero-point energy of 46.8 meV per atom, and at 298 K an entropy of 30.5 and a heat capacity of 21.3 J/(K·mol of atoms). The lowest gap in the spectrum runs from 326 to 376 cm⁻¹.", "The dispersion's lines are in the reciprocal axes of the conventional cell, and run from Γ up to the wave that doubles the primitive cell. A point with * is interpolated, which is least sure for the lowest branches, and can make a real mode imaginary. At ζ = 0 the longitudinal modes have their shift for that direction. Here the interpolation may well make the lowest modes too soft."]}, "run_times": {"this_property": ["Our DFT code, r²SCAN+rVV10 single point, 36 runs (7 atoms): from 11 s to 20 s (both of those: 288 k-points) on 4 vCPUs (AMD EPYC), summing to 8.2 min.", "Our DFT code, r²SCAN+rVV10 single point, 261 runs: from 6 s (14 atoms, 144 k-points) to 1.7 min (56 atoms, 48 k-points) on 16 vCPUs, summing to 76 min.", "Our DFT code, r²SCAN DFPT permittivity and Born charges with their ground state (7 atoms, 180 k-points, further k-points of its own for the field's response): 39 s on 16 vCPUs (Intel Xeon).", "phonopy, phonon spectrum and thermal properties from given force constants (7 atoms): 3 s on 4 vCPUs (Intel Xeon).", "phonopy, phonon density of states from given force constants (7 atoms): 2 s on 4 vCPUs (Intel Xeon).", "phonopy, phonon dispersion from given force constants (7 atoms): 1 s on 4 vCPUs (Intel Xeon).", "Together these used 21 vCPU-hours."]}}